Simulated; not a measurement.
{"material": "amorphous Sn₆₆Zn₂₇Hf₇ oxide", "family": "amorphous oxide semiconductors", "design": {"base": "Sn", "second": "Zn", "second_percent": 27, "third": "Hf", "third_percent": 7, "fourth": null, "fourth_percent": 0}, "nominal_atomic_percent": {"Hf": 2.56, "O": 63.37, "Sn": 24.18, "Zn": 9.89}, "method": "One cell of this glass, which learned potentials quenched from the melt and DFT then relaxed. One cell's values scatter about the glass's. Springs kept the hot anions from pairing. So fast a quench leaves more disorder than a real glass has, and the composition may really crystallise or unmix. VASP then calculated the cells in r²SCAN+rVV10 at one k-point, without spin. A cell counts as relaxed if no force is over 0.15 eV/Å. A learned potential proposes how the ions follow a strain or a field, and directions in which it slides are pinned. That can leave one cell's modulus a fifth too high. The moduli are Voigt's averages, an upper bound. Neighbours are counted within 1.32 times the cation's usual distance to its three nearest anions, and their means are over the cations. The mean bond length averages each kind of bond's median. The formation energy is from the elements' crystals and molecules, whose runs had their own cutoff and k-meshes, with no correction. The electrons' responses are plain r²SCAN's. ε∞ is from our DFT code, by perturbation theory on a 3×3×3 mesh, with the cells as VASP had relaxed them. The ions' part of κ is VASP's, with Born charges from a finite field at one k-point. The spectrum is VASP's, of independent electrons on a 3×3×3 mesh, with the empty bands raised by HSE06's shift. Tauc's line is fitted where α is 30,000 to 200,000 per cm, and no gap is given where it ends well below the cells' lowest transitions. The index is at 633 nm, from our DFT code's ε∞, with that spectrum's dispersion.", "check_against_measurements": {"summary": "Against measurements on dense films and bulk glasses of oxides and oxynitrides, this method's mean error, and its root-mean-square error in a change, were: density 1% low and 5% (45 cases); Young's modulus 18% low and 21% (29 cases); index 1% high and 3% (34 cases); dielectric constant κ 3% low and 37% (76 cases); Tauc gap 13% low and 23% (31 cases, and 1 with no value). Over amorphous materials of all sorts, they were 1% high and 2% for 50 bond lengths, and 1% high and 13% for 53 coordination numbers. No formation energy or thermal conductivity was compared. Those cases had ε∞ from VASP's finite field at one k-point, so the index and κ with our DFT code's ε∞ haven't been compared with measurements.", "properties": {"density": {"bar": "met", "least_change_taken_as_resolved": "12%"}, "Young's modulus": {"bar": "missed, with an error in a change of 21% (23% among films), against a bar of 11% and 64% for predicting no change", "least_change_taken_as_resolved": "26%"}, "refractive index": {"bar": "missed, with an error in a change of 4.1% among films, against a bar of 3.5% and 19% for predicting no change", "least_change_taken_as_resolved": "7%"}, "dielectric constant κ": {"bar": "missed, with an error in a change of 37% (45% among films), against a bar of 15% and 90% for predicting no change", "least_change_taken_as_resolved": "57%"}, "mean bond length": {"bar": "missed, with an error in a change of 2.7% among films, against a bar of 2% and 22% for predicting no change", "least_change_taken_as_resolved": "4%"}, "mean coordination number": {"bar": "missed, with an error in a change of 13% (15% among films), against a bar of 10% and 69% for predicting no change", "least_change_taken_as_resolved": "17%"}}}, "atoms_in_the_cell": {"Hf": 3, "O": 64, "Sn": 24, "Zn": 10}, "density_g_per_cm3": 6.718, "youngs_modulus_gpa": 119.523, "mean_coordination": 5.541, "mean_bond_length_angstrom": 2.062, "formation_energy_ev_per_atom": -1.888, "static_dielectric_constant": 18.594, "refractive_index": 2.131, "bulk_modulus_gpa": 118.034, "shear_modulus_gpa": 44.892, "electronic_dielectric_constant": 4.331, "hse06_gap_between_levels_at_gamma_ev": 2.304, "failures": [], "structure_from_the_learned_potential": {"cubic_cell_side_angstrom": 10.789, "positions_angstrom": {"Hf": [[2.042, 2.441, 10.107], [7.838, 8.999, 0.882], [5.046, 2.136, 8.968]], "O": [[8.919, 4.158, 7.853], [2.522, 7.924, 2.933], [1.383, 7.041, 0.22], [0.169, 6.679, 8.094], [0.943, 4.517, 6.29], [5.982, 8.885, 7.529], [6.298, 7.631, 1.348], [7.961, 4.171, 2.362], [9.591, 7.962, 0.817], [6.441, 10.583, 1.375], [1.252, 8.015, 5.888], [6.898, 9.19, 9.846], [7.054, 8.192, 5.3], [3.091, 8.698, 8.303], [2.727, 2.414, 5.638], [5.252, 2.187, 6.928], [4.143, 9.202, 0.667], [7.865, 1.414, 3.602], [1.491, 4.085, 0.48], [10.722, 8.894, 9.434], [4.882, 1.112, 3.134], [2.838, 1.36, 0.978], [8.491, 6.646, 3.065], [7.863, 6.539, 8.846], [5.453, 6.241, 3.426], [1.547, 0.41, 9.568], [6.105, 0.102, 5.321], [4.377, 0.03, 9.267], [8.057, 9.403, 2.937], [0.625, 6.026, 2.65], [9.493, 5.299, 10.743], [8.72, 8.804, 7.494], [10.277, 4.108, 4.204], [9.559, 0.361, 8.805], [4.054, 7.402, 5.618], [5.318, 3.516, 4.616], [2.982, 1.947, 8.247], [10.459, 2.246, 6.315], [8.628, 2.841, 10.104], [3.763, 5.914, 1.423], [0.942, 10.332, 6.897], [4.729, 6.783, 9.401], [2.275, 10.708, 3.683], [0.088, 1.22, 4.028], [0.766, 10.009, 1.386], [6.233, 5.641, 6.443], [10.78, 8.428, 3.641], [0.442, 3.01, 9.034], [3.692, 10.549, 6.147], [1.818, 2.979, 2.939], [3.537, 5.231, 6.958], [6.234, 3.906, 8.626], [8.144, 3.45, 5.442], [8.139, 1.139, 6.902], [2.78, 5.213, 4.127], [6.817, 1.097, 9.048], [0.24, 1.714, 0.695], [6.436, 5.044, 0.303], [3.736, 3.639, 9.777], [5.094, 9.159, 3.548], [9.639, 9.954, 5.274], [5.526, 1.993, 0.242], [8.792, 10.727, 0.484], [9.151, 6.665, 5.87]], "Sn": [[8.833, 8.18, 4.303], [6.552, 10.676, 3.374], [4.48, 1.557, 5.179], [1.319, 1.04, 2.296], [7.652, 10.351, 8.216], [0.799, 8.022, 1.821], [7.448, 7.218, 7.038], [4.394, 7.773, 2.224], [10.736, 8.579, 7.449], [2.207, 4.87, 2.139], [10.476, 6.905, 10.019], [5.114, 9.098, 5.619], [9.56, 2.247, 8.195], [10.631, 10.659, 10.469], [7.817, 4.698, 9.653], [4.856, 8.774, 9.458], [2.696, 10.684, 7.977], [0.907, 9.92, 4.851], [1.059, 3.035, 4.812], [4.569, 0.459, 1.087], [9.099, 1.257, 5.153], [9.705, 4.705, 6.068], [6.905, 5.837, 2.085], [4.596, 5.421, 5.083]], "Zn": [[4.511, 5.193, 10.617], [10.365, 3.539, 0.132], [7.091, 3.242, 3.769], [9.674, 5.125, 2.713], [1.68, 6.803, 4.423], [7.466, 1.403, 0.126], [2.808, 7.147, 7.169], [6.717, 3.428, 6.688], [5.108, 5.459, 8.099], [2.462, 3.634, 7.288]]}}, "structure_relaxed_by_dft": {"cubic_cell_side_angstrom": 10.776, "positions_angstrom": {"Hf": [[2.033, 2.439, 10.104], [7.831, 8.983, 0.881], [5.042, 2.14, 8.954]], "O": [[8.913, 4.159, 7.834], [2.515, 7.919, 2.933], [1.391, 7.044, 0.204], [0.24, 6.681, 8.075], [0.939, 4.518, 6.282], [5.959, 8.862, 7.527], [6.29, 7.627, 1.351], [7.949, 4.152, 2.336], [9.58, 7.945, 0.821], [6.428, 10.566, 1.358], [1.24, 8.009, 5.872], [6.896, 9.173, 9.831], [7.032, 8.178, 5.294], [3.08, 8.684, 8.306], [2.71, 2.392, 5.639], [5.252, 2.176, 6.917], [4.135, 9.179, 0.664], [7.845, 1.411, 3.593], [1.484, 4.084, 0.483], [10.683, 8.882, 9.416], [4.863, 1.12, 3.119], [2.835, 1.356, 0.976], [8.475, 6.633, 3.066], [7.933, 6.538, 8.832], [5.443, 6.229, 3.431], [1.533, 0.414, 9.552], [6.092, 0.097, 5.315], [4.369, 0.036, 9.3], [8.028, 9.391, 2.934], [0.63, 6.019, 2.638], [9.487, 5.295, 10.748], [8.699, 8.801, 7.475], [10.276, 4.119, 4.181], [9.546, 0.361, 8.79], [4.03, 7.385, 5.622], [5.306, 3.511, 4.614], [2.989, 1.936, 8.25], [10.457, 2.224, 6.301], [8.625, 2.837, 10.084], [3.76, 5.903, 1.43], [0.94, 10.322, 6.887], [4.736, 6.764, 9.389], [2.286, 10.704, 3.692], [0.072, 1.224, 3.995], [0.776, 9.995, 1.386], [6.236, 5.633, 6.442], [10.753, 8.431, 3.626], [0.454, 3.021, 9.01], [3.679, 10.53, 6.146], [1.84, 2.963, 2.94], [3.527, 5.208, 6.954], [6.237, 3.899, 8.616], [8.146, 3.452, 5.42], [8.114, 1.159, 6.891], [2.774, 5.191, 4.129], [6.803, 1.096, 9.056], [0.249, 1.716, 0.685], [6.438, 5.067, 0.29], [3.729, 3.636, 9.762], [5.08, 9.143, 3.549], [9.623, 9.949, 5.272], [5.528, 2.035, 0.256], [8.788, 10.717, 0.501], [9.148, 6.675, 5.872]], "Sn": [[8.813, 8.173, 4.297], [6.523, 10.669, 3.362], [4.467, 1.554, 5.165], [1.318, 1.034, 2.296], [7.641, 10.351, 8.203], [0.795, 8.007, 1.816], [7.428, 7.216, 7.037], [4.386, 7.766, 2.224], [10.713, 8.576, 7.431], [2.209, 4.856, 2.143], [10.468, 6.893, 9.993], [5.095, 9.078, 5.615], [9.561, 2.25, 8.182], [10.614, 10.638, 10.46], [7.821, 4.696, 9.642], [4.848, 8.753, 9.453], [2.689, 10.665, 7.974], [0.909, 9.902, 4.84], [1.055, 3.033, 4.803], [4.572, 0.465, 1.035], [9.081, 1.25, 5.141], [9.695, 4.716, 6.045], [6.891, 5.827, 2.088], [4.588, 5.411, 5.087]], "Zn": [[4.505, 5.181, 10.609], [10.344, 3.535, 0.154], [7.078, 3.243, 3.758], [9.659, 5.119, 2.674], [1.679, 6.785, 4.423], [7.465, 1.417, 0.147], [2.763, 7.107, 7.187], [6.736, 3.396, 6.685], [5.095, 5.431, 8.089], [2.435, 3.617, 7.292]]}}, "run_times": ["r²SCAN response to a field in our DFT code, 4 runs (101 atoms): 32 to 35 s each on one H100."]}